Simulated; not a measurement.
{"formula": "InCl", "space_group": "P2_13", "property": "a calculation that gave no result", "of": "relaxed structure and ground state", "method": {"name": "LAK", "program": "VASP 6.6.1", "in_general": "The crystal is relaxed with density functional theory in VASP, a plane-wave PAW code, using LAK, a meta-GGA functional, with spin. DFT starts from a learned potential's guess (PET-MAD or PET-OMat) where that lies near the starting structure, and from the starting structure too where the guess goes far. A few collinear magnetic orders are tried wherever a moment survives, and the relaxation keeps the starting symmetry unless such an order lowers it. All this is at 0 K, for perfectly ordered crystals, without zero-point energy, spin–orbit coupling, a Hubbard U or long-range dispersion forces. VASP gives the energies, forces and stresses, and our own optimiser moves the atoms and the cell, with the stress corrected for the finite cutoff."}, "notes": ["Its times may leave out other runs that it had begun."], "structure": {"relaxed_in": null, "starting_structure": "a measured one from the Crystallography Open Database", "before_relaxation": {"space_group": "P2_13", "cell": {"a": 12.368}, "sites": [["In", "4a", 0.032, 0.032, 0.032], ["In", "4a", 0.469, 0.469, 0.469], ["In", "12b", 0.028, 0.752, 0.778], ["In", "12b", 0.0292, 0.7487, 0.2788], ["Cl", "4a", 0.2029, 0.2029, 0.2029], ["Cl", "4a", 0.7983, 0.7983, 0.7983], ["Cl", "12b", 0.004, 0.304, 0.9472], ["Cl", "12b", 0.0097, 0.3025, 0.45]]}}, "notes_on_the_results": {"notes": ["It was stopped before it finished."]}, "run_times": {"this_calculation": ["The learned potential PET-MAD, first guess at the structure, which DFT may not use (64 atoms): 14 s on 4 vCPUs (AMD EPYC).", "VASP, LAK single point (64 atoms, 4 k-points, spin-polarised, light settings): 54 min on 16 vCPUs (Intel Xeon).", "The learned potential PET-OMat, finite-difference Hessian to precondition DFT's relaxation (64 atoms): 15 s on 4 vCPUs (AMD EPYC).", "VASP, LAK relaxation, unfinished (64 atoms, 4 k-points): 6.0 h on 16 vCPUs (Intel Xeon).", "Together these used 111 vCPU-hours."]}}